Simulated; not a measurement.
{"formula": "TiCrSi4", "space_group": "P2", "property": "plasma frequency and Fermi velocity", "method": {"name": "r²SCAN", "program": "The DFT code and BoltzTraP2 26.3.1", "known_error": "In our tests on 28 metals, its plasma frequencies missed the measured ones by 13% in the median and were mostly too high, most of all in the magnets Fe and FeSn, at 1.7 and 2.6 times the measured."}, "notes": ["BoltzTraP2 interpolated the bands from 1055 irreducible k-points. The sums over the Fermi surface are at 300 K, without spin–orbit coupling. The plasma frequency is Drude's, unscreened. All electrons are taken to have one mean free path λ, which isn't calculated. Correlations that make electrons heavier are left out.", "These are the figures of the magnetic order that is given, and can change much with that order.", "The remaining notes are on the crystal's structure and ground state.", "r²SCAN puts the magnetic metals Cr, Fe and Co too low in energy beside many of their compounds, so one that has been made can seem unstable, most of all where that element is among its competing phases.", "r²SCAN can give a metal moments that are too large, or that the real one lacks, and can choose the wrong order."], "structure": {"cell": {"a": 4.56, "b": 12.728, "c": 4.575, "beta": 119.59}, "sites": [["Ti", "1a", 0, 0, 0], ["Ti", "1a", 0, 0.4967, 0], ["Ti", "1c", 0.5, 0.6634, 0], ["Cr", "1b", 0, 0.3279, 0.5], ["Cr", "1b", 0, 0.8339, 0.5], ["Cr", "1c", 0.5, 0.165, 0], ["Si", "2e", 0.1743, 0.1662, 0.3432], ["Si", "2e", 0.1787, 0.6677, 0.3427], ["Si", "2e", 0.3353, 0.4937, 0.6559], ["Si", "2e", 0.3352, 0.8324, 0.171], ["Si", "2e", 0.3401, 0.328, 0.1699], ["Si", "2e", 0.3401, 0.9986, 0.6619]], "relaxed_in": "r²SCAN", "starting_structure": "a calculated one from the Materials Project"}, "values": {"plasma_frequency_eV": 1.52, "rms_fermi_velocity_1e5_m_per_s": 1.85, "resistivity_times_mean_free_path_1e-16_ohm_m2": 43.5, "lowest_plasma_frequency_eV": 1.12, "highest_plasma_frequency_eV": 1.86, "resistivity_times_mean_free_path_along_best_axis_1e-16_ohm_m2": 29.6, "resistivity_times_mean_free_path_along_worst_axis_1e-16_ohm_m2": 78.5}, "ground_state": {"method": "r²SCAN", "program": "dft", "energy_above_hull_meV_per_atom": 71, "magnetic_order": "antiferromagnetic"}, "notes_on_the_results": {"notes": ["The plasma frequency is 1.86 eV at 3° from the normal to the bc plane, 1.48 at 3° from c and 1.12 along b, with a root mean square of 1.52. On their own k-mesh, these sums have 0.33 states per eV and atom at the Fermi level.", "The resistivity times λ is 29.6 × 10⁻¹⁶ Ω m² at 14° from the normal to the bc plane, 44.8 at 14° from c and 78.5 along b, with a harmonic mean of 43.5."]}, "run_times": {"this_property": ["r²SCAN single point with band energies, 9 runs (36 atoms, 192 k-points, spin-polarised): from 2.2 min (bands at 56 k-points) to 6.4 min (bands at 320 k-points) on 16 vCPUs (AMD EPYC), summing to 45 min.", "BoltzTraP2, band interpolation and Boltzmann transport, 4 runs (36 atoms, 22 bands): from 3 s (56 irreducible k-points) to 8 s (1,055 irreducible k-points) on 4 vCPUs, summing to 19 s.", "Together these used 12 vCPU-hours."]}}